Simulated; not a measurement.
{"formula": "Cs2RbK3Br6", "space_group": "C2/m", "property": "effective masses", "method": {"name": "r²SCAN+rVV10 without spin–orbit coupling or phonons, as the bare bands' conductivity masses, averaged over each edge's carriers at 300 K", "program": "The DFT code and BoltzTraP2 26.3.1", "known_error": "We have no test on bands as narrow as its holes', whose masses depend strongly on the functional, and whose real carriers often hop as small polarons, while in our tests the electrons' masses of 12 semiconductors were 8% off HSE06's."}, "notes": ["A carrier's mass is the harmonic mean over directions.", "The distance to the next band is the least at one k-point, among the states within 0.1 eV of the edge.", "The remaining notes are on the crystal's structure and ground state.", "The gap of a halide in r²SCAN+rVV10 is typically 25 to 35% too narrow, by our tests."], "values": {"electron_mass_mₑ": 0.39, "electron_density_of_states_mass_mₑ": 0.38, "effective_density_of_conduction_states_at_300_K_per_cm3": 6e+18, "conduction_bottom_at": "Γ", "distance_to_the_next_conduction_band_eV": 0.74, "hole_mass_mₑ": 3.7, "hole_masses_by_direction_mₑ": {"at 5° from a": 3.4, "along b": 3.8, "at 5° from the normal to the ab plane": 3.8}, "hole_density_of_states_mass_mₑ": 5.5, "effective_density_of_valence_states_at_300_K_per_cm3": 3.2e+20, "valence_top_at": "Γ", "distance_to_the_next_valence_band_eV": 0.0}, "structure": {"cell": {"a": 21.093, "b": 4.79, "c": 9.708, "beta": 104.15}, "sites": [["Cs", "4i", 0.3334, 0, 0.6654], ["Rb", "2a", 0, 0, 0], ["K", "2c", 0, 0, 0.5], ["K", "4i", 0.333, 0, 0.1633], ["Br", "4i", 0.1598, 0, 0.6019], ["Br", "4i", 0.1692, 0, 0.0672], ["Br", "4i", 0.4939, 0, 0.254]], "relaxed_in": "r²SCAN+rVV10", "starting_structure": "a calculated one from the Alexandria database"}, "ground_state": {"method": "r²SCAN+rVV10", "program": "dft", "energy_above_hull_meV_per_atom": 25, "magnetic_order": "none"}, "run_times": {"this_property": ["r²SCAN+rVV10 single point with band energies, 5 runs (12 atoms, 24 k-points): from 13 s (bands at 40 k-points) to 46 s (bands at 320 k-points) on 16 vCPUs (Intel Xeon), summing to 2.1 min.", "r²SCAN+rVV10 single point with band energies (12 atoms, 24 k-points, bands at 10 k-points): 7 s on 4 vCPUs (AMD EPYC).", "BoltzTraP2, band interpolation and Boltzmann transport (12 atoms, 15 bands, 498 irreducible k-points): 27 s on 4 vCPUs (Intel Xeon).", "Together these used 36 vCPU-minutes."]}}